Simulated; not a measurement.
{"formula": "Ba2Nb2O7", "space_group": "C2/m", "property": "orbital make-up of the electronic states", "method": {"name": "r²SCAN, with Löwdin's projections of the states", "program": "our DFT code", "known_error": "In our tests on 61 crystals, our DFT code and VASP agreed within 0.05 eV on a centre and 1 point on a share nine times in ten, but another choice of orbitals often changes a share by 10 to 60% of itself, and typically moves a centre by 0.1 eV, or by 0.3 for an early metal's d and 0.7 for a metal's p."}, "notes": ["Our DFT code projects the states on free atoms' orbitals, made orthogonal by Löwdin's method, and our own script averages over energy, so counts and shares are approximate.", "A shell's centre is the mean energy of the middle 80% of its filled states, over all its element's atoms, and its marks are the means around their 10% and 90% points. Its count includes its share of the bonds, so a formally empty shell has one too.", "What a shell has below the lowest energy that is counted, as in the 2s bands of N, O and F, is left out, so its count can be short.", "Energies are from the valence-band top, and states are counted down to −12 eV, or −17 for Ba 5p. A shell may have gaps between its marks, so its centre is a mean and needn't be a level. Weight in a distant band can pull a mark far out, and the centre too.", "The shares of the highest filled and the lowest empty state are means over any states that are degenerate with them. Those within 0.3 eV can differ, since a flatter band nearby can outweigh that state.", "The rest of the states lies in shells that aren't named, such as most elements' outer s, or in no orbital, as between the atoms. At the lowest empty state it is so large that the named shells are a poor description. Most metals' empty p shells aren't projected on, so their neighbours' counts and shares take in part of that weight.", "The empty d shell of Ba is projected on for the shares, and not for the counts.", "The d shell of Ba is wide enough to take in part of the neighbours' states, so its weight in the filled states can be too high.", "These states are calculated without spin–orbit coupling, which would split Ba 5p.", "The remaining notes are on the crystal's structure and ground state.", "In a wide-gap oxide of Ti, V, Nb, Ta, Mo or W, the gap in r²SCAN is typically 0 to 15% below the measured edge of absorption, by our tests."], "caution": "The crystal's structure or ground state is in some doubt; see the notes after the results.", "structure": {"cell": {"a": 8, "b": 10.5, "c": 5.454, "beta": 101.44}, "sites": [["Ba", "4g", 0, 0.3024, 0], ["Nb", "4i", 0.2239, 0, 0.4161], ["O", "2c", 0, 0, 0.5], ["O", "4i", 0.3845, 0, 0.7057], ["O", "8j", 0.2411, 0.1432, 0.2315]], "relaxed_in": "r²SCAN", "starting_structure": "a calculated one from the Alexandria database"}, "values": {"filled_shells": {"Ba 5p": {"electrons_per_atom": 6.0, "centre_eV": -9.7, "lower_mark_eV": -9.9, "upper_mark_eV": -8.8}, "Nb 4d": {"electrons_per_atom": 2.7, "centre_eV": -2.5, "lower_mark_eV": -3.6, "upper_mark_eV": -1.7}, "O 2p": {"electrons_per_atom": 5.0, "centre_eV": -1.38, "lower_mark_eV": -3.0, "upper_mark_eV": -0.3}}, "shares_within_0.3_eV_of_the_valence_band_top_percent": {"O 2p": 95, "Ba 5d": 1, "the rest": 3}, "shares_within_0.3_eV_of_the_conduction_band_bottom_percent": {"Nb 4d": 56, "O 2p": 14, "Ba 5d": 13, "the rest": 16}, "shares_of_the_highest_filled_state_percent": {"O 2p": 97, "the rest": 3}, "shares_of_the_lowest_empty_state_percent": {"Ba 5d": 7, "Nb 4d": 3, "the rest": 90}}, "ground_state": {"method": "r²SCAN", "program": "our DFT code", "energy_above_hull_meV_per_atom": 105, "magnetic_order": "none"}, "notes_on_the_results": {"notes": ["The highest energy at which Ba 5p holds most of the states is −9.52 eV, and the next band begins 5.50 eV above that.", "The remaining notes are on the crystal's structure and ground state.", "Another structure of this formula, one built by analogy with a form of Sr₂Nb₂O₇, in space group Cmc2_1, lies 95 meV per atom below the crystal."]}, "run_times": {"this_property": ["Our DFT code, r²SCAN single point with density of states, 2 runs (11 atoms, 80 k-points, 891-point k-mesh for the density of states): 13 to 19 s each on 16 vCPUs (AMD EPYC).", "Of these, the runs added for the analysis of the shells (methods run: r²SCAN) used 5.1 vCPU-minutes.", "Of these, the runs added for the analysis of the band edges (methods run: r²SCAN) used 3.5 vCPU-minutes.", "A calculation may also rest on runs that weren't added for it."]}}